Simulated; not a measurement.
{"formula": "BiMnGeO5", "space_group": "C2/c", "property": "band gap and magnetic moments under pressure", "method": {"name": "r²SCAN+U (U = 1.7 eV on Mn), from cells of slightly less and more volume with the shape and atoms relaxed, at 0 K", "program": "dft", "known_error": "In our tests of r²SCAN on nine mostly stiff crystals without moments, the gap's dE/d ln V was on average 1.0 eV from the measured one and its dE/dP 7 meV per GPa, though a soft crystal's error per GPa can be many times that, and those tests say nothing of a magnet's slopes."}, "notes": ["The slopes leave out spin–orbit coupling, which can change them.", "The remaining notes are on the crystal's structure and ground state.", "In our tests on oxides, the gap in r²SCAN with a U missed measured ones by 0.5 eV on average, and was about as often too wide as too narrow.", "r²SCAN+U can choose the wrong magnetic order, or give one to a crystal that really has none."], "caution": "Some of these results are doubtful; see the notes after them.", "structure": {"cell": {"a": 6.609, "b": 9.536, "c": 6.959, "beta": 113.32}, "sites": [["Bi", "4e", 0, 0.3063, 0.25], ["Mn", "4a", 0, 0, 0], ["Ge", "4e", 0, 0.6619, 0.25], ["O", "4e", 0, 0.0797, 0.25], ["O", "8f", 0.1079, 0.2287, 0.6084], ["O", "8f", 0.1966, 0.4447, 0.9354]], "relaxed_in": "r²SCAN+U (U = 1.7 eV on Mn)", "starting_structure": "a calculated one from the Alexandria database"}, "values": {"gap_slope_with_pressure_meV_per_GPa": null, "gap_slope_with_log_volume_eV": null, "least_direct_gap_slope_with_log_volume_eV": null, "log_moment_slope_with_log_volume": 0.17, "hydrostatic_bulk_modulus_GPa": 106}, "ground_state": {"method": "r²SCAN+U", "program": "dft", "energy_above_hull_meV_per_atom": 16, "band_gap_eV": 1.77, "band_gap_with_spin_orbit_eV": 1.73, "magnetic_order": "antiferromagnetic"}, "notes_on_the_results": {"notes": ["With 2% less and more volume (steps of 0.02 in ln V), and the shape and atoms relaxed, in the same magnetic order, the pressure changes by +2.23 and −2.01 GPa, which is a bulk modulus of 106 GPa. Each 1% of volume changes a by 0.31%, b by 0.43% and c by 0.37%, and the angles too.", "The r²SCAN+U gap changes by −7 meV when squeezed and by −3 meV when stretched. Those make no single slope. The squeezed side alone gives a dE/d ln V of 0.33 eV and the stretched side −0.15, and neither counts as a result.", "The least direct gap changes by +2 meV when squeezed and by −11 meV when stretched. Those make no single slope. The squeezed side alone gives a dE/d ln V of −0.10 eV and the stretched side −0.54, and neither counts as a result.", "The integral of the spin density's size, which is 0.53 μB per atom, changes by −0.34% when squeezed and by +0.33% when stretched, so d ln m/d ln V is 0.17.", "Its elastic constants didn't settle whether the structure is mechanically stable, and these results are for it with its symmetry kept."]}, "run_times": {"this_property": ["r²SCAN+U relaxation in a fixed cell, 7 runs (32 atoms, 96 k-points, spin-polarised): from 41 s (4 steps) to 83 s (5 steps) on 16 vCPUs (AMD EPYC), summing to 7.1 min.", "r²SCAN+U single point with band energies, 3 runs (32 atoms, 96 k-points, spin-polarised): from 33 s to 36 s (both of those: bands at 35 k-points) on 16 vCPUs (AMD EPYC), summing to 1.8 min.", "Together these used 2.4 vCPU-hours."]}}